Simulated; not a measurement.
{"property": "segregation of a dopant, solute or vacancy to a planar fault", "host": "Ru", "host_structure": "hcp", "fault": "I1 stacking fault on (0 0 0 1)", "guest": "Zr on a site of Ru", "series": ["Guests on sites of Ru at the I1 stacking fault on (0 0 0 1) in hcp Ru"], "definition": "A segregation energy is that of the cell with the guest at a site, less that with it at the reference, 10.7 Å from the fault's middle. A negative one means that the fault binds the guest.", "method": "r²SCAN, with plane waves and PAW, in a fixed periodic cell of 132 sites, in which the faults lie 23 Å apart and the guest 9.4 Å from its images. The learned potential PET-MAD, which knows no charge, relaxed 15 starts, with the guest or its neighbours pushed off each site. r²SCAN relaxed every atom, from each ideal site, keeping each start's symmetry. The plane waves faded out smoothly about a cutoff of 450 eV, with Gaussian smearing of 0.2 eV, and energies are taken to zero width. It was relaxed on 4×4×1 k-points, and its energy is on 7×7×2. The DFT code's search for lower electronic states ran on each final structure, on the coarser mesh, and included magnetic ones. PBEsol and RPBE repeated the main sites as single points on r²SCAN's structures, at 360 and 360 eV. The structures were scaled by 0.996 for PBEsol and 1.011 for RPBE, which brings the pure host to that functional's own volume. There is no spin–orbit coupling, and no vibration or temperature. Neighbours are listed out to 3.22 Å, or to 1.22 times the nearest one's distance if that is more.", "known_errors": "No segregation energy has been checked directly. The changes that they imply in an intrinsic fault's energy missed their check against four measured alloys of Cu and Ag, with 5 to 10% of solute: all fell, as measured, but the median error was 75% (8 mJ/m²), and the three of Cu fell too far. Wider or longer cells, or denser k-meshes, moved the energies of ten substitutional solutes in nonmagnetic elemental metals by 0.005 eV (5%) on average, and at most by 0.02. Larger cells weren't tried in compounds. A search with three times the starts and no symmetry changed one of 13 cases drawn at random, none of them an interstitial, by over 0.01 eV. That was Ni in TiN, by 0.06, which can leave its site in several directions. A metal's expansion is an estimate, corrected by the finer mesh's stress and a guessed stiffness, and can differ by 0.05 Å from its relaxed structure's.", "segregation_energy_on_the_site_nearest_the_fault's_middle_eV": {"r2SCAN": -0.398, "PBEsol": -0.375, "RPBE": -0.361}, "agreement": "The methods agree on the sign. They span 0.037, or 10% of their mean size.", "sites": [{"height_ang": 0.0, "segregation_energy_eV": {"r2SCAN": -0.398, "PBEsol": -0.375, "RPBE": -0.361}, "r2SCAN": {"without_the_guest": {"stacking": "cubic", "neighbours_ang": "6 Ru at 2.673, 6 Ru at 2.704", "bader_charge_e": -0.01}, "neighbours_ang": "4 Ru at 2.731, 2 Ru at 2.736, 6 Ru at 2.791", "move_off_the_site_ang": 0.0, "bader_charge_e": 1.58, "segregation_on_the_coarser_mesh_eV": -0.427}}, {"height_ang": -2.17, "segregation_energy_eV": {"r2SCAN": -0.214, "PBEsol": -0.197, "RPBE": -0.193}, "r2SCAN": {"without_the_guest": {"stacking": "hexagonal", "neighbours_ang": "3 Ru at 2.622, 3 Ru at 2.673, 6 Ru at 2.704", "bader_charge_e": 0.0}, "neighbours_ang": "3 Ru at 2.725, 3 Ru at 2.744, 6 Ru at 2.754", "move_off_the_site_ang": 0.06, "bader_charge_e": 1.58, "segregation_on_the_coarser_mesh_eV": -0.252}}, {"height_ang": -4.28, "segregation_energy_eV": {"r2SCAN": 0.024}, "r2SCAN": {"without_the_guest": {"stacking": "hexagonal", "neighbours_ang": "3 Ru at 2.622, 3 Ru at 2.643, 6 Ru at 2.704", "bader_charge_e": 0.01}, "neighbours_ang": "3 Ru at 2.684, 3 Ru at 2.725, 6 Ru at 2.753", "move_off_the_site_ang": 0.01, "bader_charge_e": 1.57, "segregation_on_the_coarser_mesh_eV": 0.004}}, {"height_ang": -8.55, "segregation_energy_eV": {"r2SCAN": -0.015}, "r2SCAN": {"without_the_guest": {"stacking": "hexagonal", "neighbours_ang": "3 Ru at 2.641, 3 Ru at 2.649, 6 Ru at 2.704", "bader_charge_e": 0.0}, "neighbours_ang": "3 Ru at 2.714, 3 Ru at 2.716, 6 Ru at 2.756", "move_off_the_site_ang": 0.01, "bader_charge_e": 1.57, "segregation_on_the_coarser_mesh_eV": -0.033}}, {"height_ang": -10.68, "role": "the reference", "stands_at_eV": 0.0, "r2SCAN": {"without_the_guest": {"stacking": "hexagonal", "neighbours_ang": "6 Ru at 2.640, 6 Ru at 2.704", "bader_charge_e": 0.0}, "neighbours_ang": "3 Ru at 2.707, 3 Ru at 2.716, 6 Ru at 2.754", "move_off_the_site_ang": 0.01, "bader_charge_e": 1.57}}], "change_in_the_fault's_energy_for_each_percent_of_those_sites_mJ_per_m2": {"about": "It's an estimate for dilute guests spread at random, with no segregation. One part sums the energies on the 5 atomic planes of Ru nearest the fault, and is uncertain by about 1.9, from the reference alone. The other is from the fault's own stress, as each per cent changes the lattice by +0.169%, taken as alike along all axes.", "r2SCAN": -17.3, "its_parts": {"from_the_sites": -19.7, "from_the_lattice": 2.4}}, "relaxation_volume_at_the_reference_from_the_cell's_pressure_r2SCAN_ang3": 6.8, "clean_fault_r2SCAN": {"energy_mJ_per_m2": 353, "expansion_along_the_normal_ang": 0.04, "volume_for_each_site_ang3": 13.52}, "perfect_crystal_r2SCAN": {"space_group": "P6_3/mmc (194)", "unstrained_cell_to_which_the_indices_refer": {"a_ang": 2.704, "b_ang": 2.704, "c_ang": 4.263, "alpha": 90.0, "beta": 90.0, "gamma": 120.0}, "bulk_modulus_at_fixed_shape_and_sites_GPa": 338}, "structures_r2SCAN": {"about": "The atoms are those nearest the guest, in Å from it, with z along the fault's normal.", "cell_ang": [[8.113, -4.684, 0.0], [0.0, 9.368, 0.0], [-1.352, 0.781, 23.483]], "at_a_height_of_0.0_ang": ["Zr 0.000 0.000 0.000", "Ru 0.003 1.593 -2.219", "Ru 1.378 0.799 2.219", "Ru -1.378 -0.799 -2.219", "Ru -0.003 -1.593 2.219", "Ru -1.385 0.799 2.220", "Ru 1.385 -0.799 -2.220", "Ru 2.790 0.001 0.002", "Ru 1.394 -2.417 0.002", "Ru -2.790 -0.001 -0.002", "Ru -1.394 2.417 -0.002", "Ru 1.397 2.420 0.000", "Ru -1.397 -2.420 0.000", "Ru 2.687 -1.551 2.166", "Ru -2.687 1.551 -2.166", "Ru -0.003 3.111 2.166", "Ru 2.696 1.553 -2.166", "Ru -2.696 -1.553 2.166", "Ru 0.003 -3.111 -2.166", "Ru 0.006 -0.004 -4.280", "Ru -0.006 0.004 4.280", "Ru 1.345 -3.900 2.184", "Ru -1.345 3.900 -2.184", "Ru 1.355 3.900 -2.184", "Ru 2.700 3.123 2.184", "Ru -2.700 -3.123 -2.184", "Ru -1.355 -3.900 2.184", "Ru 2.708 -3.123 -2.183", "Ru 4.059 -0.784 -2.183", "Ru -4.059 0.784 2.183"], "at_the_reference": ["Zr 0.000 0.000 0.000", "Ru -1.380 0.797 2.185", "Ru 1.390 0.797 2.183", "Ru 0.004 -1.603 2.183", "Ru 1.378 0.802 -2.197", "Ru -0.006 -1.594 -2.197", "Ru -1.386 0.800 -2.197", "Ru 2.753 -0.006 -0.007", "Ru 1.382 -2.382 -0.007", "Ru 1.371 2.389 -0.007", "Ru -1.383 -2.382 -0.007", "Ru -2.754 -0.006 -0.009", "Ru -1.372 2.388 -0.009", "Ru -2.692 -1.560 2.121", "Ru 0.005 3.111 2.121", "Ru 2.692 -1.554 -2.136", "Ru 2.703 -1.560 2.122", "Ru -2.700 -1.555 -2.136", "Ru -0.003 3.116 -2.136", "Ru 0.005 -0.003 4.255", "Ru -0.009 0.005 -4.260", "Ru -4.053 0.782 2.135", "Ru -2.704 3.119 2.135", "Ru 4.054 0.787 -2.149", "Ru 1.354 -3.910 2.135", "Ru 1.345 -3.905 -2.149", "Ru -2.713 3.125 -2.150", "Ru 4.054 2.341 -0.008", "Ru 0.000 -4.682 -0.008", "Ru -4.055 2.341 -0.009"]}, "run_times": ["r²SCAN relaxation of the perfect crystal, in the DFT code (2 atoms): 19 s on 8 vCPUs (AMD EPYC).", "r²SCAN relaxation of a fault, with single points of it and of the perfect crystal, in the DFT code (11 atoms): 214 s on 16 vCPUs (AMD EPYC).", "a search of a guest's sites and forms on the learned potential PET-MAD (132 atoms): 46 s on 16 vCPUs (AMD EPYC).", "r²SCAN runs of the wide cell without a guest, in the DFT code, 2 runs (132 atoms): 174 to 324 s each on 16 vCPUs (AMD EPYC).", "r²SCAN relaxation and single point of a guest at one site, in the DFT code, 5 runs (132 atoms): 1,600 to 2,975 s each on 16 vCPUs (AMD EPYC, Intel Xeon).", "PBEsol search for the perfect crystal's volume, in the DFT code (2 atoms): 7 s on 8 vCPUs (AMD EPYC).", "PBEsol single points on r²SCAN's structures, in the DFT code, 3 runs (132 atoms): 407 to 644 s each on 16 vCPUs (AMD EPYC, Intel Xeon).", "RPBE search for the perfect crystal's volume, in the DFT code (2 atoms): 9 s on 8 vCPUs (AMD EPYC).", "RPBE single points on r²SCAN's structures, in the DFT code, 3 runs (132 atoms): 466 to 911 s each on 16 vCPUs (AMD EPYC, Intel Xeon)."]}